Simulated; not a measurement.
{"formula": "Mo3Si", "space_group": "Pm-3n", "property": "relaxed structure and ground state", "method": {"name": "B3LYP", "program": "dft", "in_general": "The crystal is relaxed with density functional theory in a plane-wave PAW code, using B3LYP, a hybrid functional that was fitted to molecules, with a fifth of exact exchange, with spin. DFT starts from a learned potential's guess (PET-MAD or PET-OMat) where that lies near the starting structure, and from the starting structure too where the guess goes far. A few collinear magnetic orders are tried wherever a moment survives, and the relaxation keeps the starting symmetry unless such an order lowers it. All this is at 0 K, for perfectly ordered crystals, without zero-point energy, spin–orbit coupling, a Hubbard U or long-range dispersion forces. Here r²SCAN relaxes each crystal first and searches its magnetic orders. B3LYP then relaxes it again on a coarser k-mesh, and its energy is corrected to the usual mesh by the change that r²SCAN shows between the two. In HSE06, where we tested it, that leaves an error of about 2 meV per atom in an insulator, and up to 20 in a metal. Where both functionals give a crystal no moments and a gap of over 0.15 eV, and r²SCAN shows that the coarser mesh displaces its structure, that is corrected in the same way."}, "notes": ["B3LYP began from r²SCAN's result, and ran on a coarser k-mesh. Its energy is corrected to the usual mesh by the change that r²SCAN shows between the two, which in a metal leaves it uncertain by 5 to 20 meV per atom."], "structure": {"cell": {"a": 4.913}, "sites": [["Mo", "6c", 0.25, 0, 0.5], ["Si", "2a", 0, 0, 0]], "relaxed_in": "B3LYP", "starting_structure": "a measured one from the Crystallography Open Database", "before_relaxation": {"space_group": "Pm-3n", "cell": {"a": 4.889}, "sites": [["Mo", "6c", 0.25, 0, 0.5], ["Si", "2a", 0, 0, 0]]}}, "values": {"volume_Å3_per_atom": 14.82, "density_g_per_cm3": 8.85, "formation_energy_eV_per_atom": -0.19, "band_gap_eV": 0.0, "magnetic_order": "none"}, "measured": ["Measured at an unlisted temperature: a = 4.889 Å (Dopovidi Akademii Nauk Ukrains'koi RSR, Seriya A: Fiziko-Tekhnichni ta Matematichni Nauki, page 553, 1970; COD 1539541). The relaxed volume is 1.5% larger."], "notes_on_the_results": {"notes": ["Relaxed Mo₃Si: space group Pm-3n, 8 atoms in the primitive cell, 14.82 Å³ per atom, 8.85 g/cm³", "Neighbours: Mo has 10 Mo (2 at 2.46 and 8 at 3.01 Å) and 4 Si at 2.75 Å. Si has 12 Mo at 2.75 Å [icosahedron].", "Formation energy: −0.190 eV per atom, from bcc Mo (space group Im-3m) and Si (space group Fd-3m).", "Magnetism: no moments. No lower state with moments came from a search in r²SCAN, or from a start with high spins in B3LYP.", "r²SCAN had relaxed the crystal to 14.57 Å³ per atom.", "Band gap (B3LYP): none, so it is a metal."]}, "run_times": {"this_calculation": ["r²SCAN single point, 7 runs (8 atoms): from 3 s (5×5×5 k-mesh, spin-polarised) to 15 s (686 k-points) on 4 vCPUs, summing to 51 s.", "r²SCAN relaxation (8 atoms, 500 k-points, 5 steps): 11 s on 4 vCPUs (Intel Xeon Platinum 8124M).", "B3LYP single point, 3 runs (8 atoms, 5×5×5 k-mesh): from 15 s to 50 s (spin-polarised) on 16 vCPUs (Intel Xeon), summing to 92 s.", "B3LYP relaxation (8 atoms, 5×5×5 k-mesh, 5 steps): 85 s on 16 vCPUs (Intel Xeon).", "Together these used 51 vCPU-minutes."]}}